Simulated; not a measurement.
{"film": "amorphous In–Ga–Zn oxide (In:Ga:Zn = 1:3:2)", "defect": "one added H", "series": "Added H atoms in amorphous In–Ga–Zn oxide (In:Ga:Zn = 1:3:2), from site to site", "method": "Plane-wave PAW DFT in our DFT code, at the one k-point (¼, ¼, ¼) and at the film's own fixed lattice. r²SCAN found the structures, with the middle of a smooth cutoff at 330 eV in the searches and then at 540 eV. HSE06, DD-PBE0 and HISS are single points at those structures, at 510 eV. DD-PBE0 has 1/ε∞ = 0.294 of exact exchange, by the film's calculated ε∞, and HISS is a double range-separated hybrid. An even number of electrons was relaxed without spin, and then tested for a lower magnetic state in r²SCAN, but in the hybrids only at saddles with a narrow gap. \"HSE06, relaxed\" is no single point, but has each structure converged again in HSE06. At each charge DFT relaxed starting structures about the site, and for a full shell that stayed there a learned potential proposed more. The lowest form at the site was taken, which needn't be the lowest in the cell. Where hops were searched, it then settled, step by step, into any lower minimum that it reaches with its electrons kept, either over less than 0.2 eV or, if that minimum is no hop away, by a way no higher than its lowest hop. Values are for the settled form unless they say otherwise. H was searched throughout one sphere, of radius 3.5 Å about an O, so its forms lie at different places. At +1 it's a hydroxyl. At −1 it was searched as H⁻ on metal, and separately as a hydroxyl beside two electrons that metals trap within 4.2 Å of the H, and a level takes the lower of those in each method unless it says otherwise. That second search mostly began by drawing two metals together as the O between them made way. It had no learned potential, hops or settling, so how fast its form arises is unknown, and charge 0 wasn't started from it. A hop moves an O or H by over 1.5 Å to another site, or changes what an H is bonded to. It keeps any trapped electrons at every minimum and saddle on its way, and in r²SCAN has a barrier back of at least 0.15 eV. Its barrier is r²SCAN's highest saddle over the start, with no zero-point energy or correction for images. Where it has several, those within 0.1 eV of that one were tested too, and some lower ones, as where its prefactor is large. Its rate adds the waiting time over any of them that lengthens the wait by a quarter or more in some method. An untested one may still be the slowest. A rate is along that one way, and counts no time in any minimum but the start. A hop's end may fall further. A single hop may be undone, so these aren't the activation energies of diffusion. Climbing-image nudged elastic bands (NEBs) ran towards the likeliest neighbouring minima. A saddle was sought at each hump, and any that converged was relaxed down both sides, until saddles, or NEBs with no hump, joined the two ends, or a few rounds had run. The lowest hops found are given, with each sort of end in turn. Rates are from harmonic transition-state theory with quantum modes and no thermal expansion, times Skodje and Truhlar's tunnelling factor for a parabolic barrier. A prefactor is one saddle's rate divided by exp(−barrier/kT), so it includes the zero-point energy, which the barrier leaves out. Every method's rate has r²SCAN's prefactor, in which any other mode within 15 cm⁻¹ of zero counts as 15. The modes are the whole cell's, at the lower cutoff. Structures and charges are r²SCAN's. In, Ga and Zn count as bonded to O within 2.65, 2.35 and 2.5 Å, and to H within 2.45, 2.2 and 2.25. A bond to O is broken or made if it passes that by 0.15 Å on both sides. Coordinates are in Å from the O, the vacant site, the H or the middle of two H.", "film's_making": "The film is modelled by 8 cubic, periodic and stoichiometric cells of 168 atoms, with no surface and no hydrogen of their own. A learned potential cooled each from a melt, at 10 K/ps from 1,900 to 700 K, at no pressure. r²SCAN relaxed the cells to zero pressure, though a cube keeps a shear stress of about 1 GPa, and aged them: it put a vacancy (neutral, and +2) or a proton at each O, or a hydride beside each metal atom, relaxed, undid that and relaxed again, and kept any form that was over 0.04 eV lower with no O–O or metal–metal bond. A wider search can still find lower ones. A sputtered or ALD film isn't made so, and its structure may differ.", "known_errors": "At 34 sites r²SCAN's search was repeated with twice the effort and another seed. Of their 50 lowest barriers, 37 stayed within 0.05 eV. The rest moved by a median of 24%, and three several-fold, mostly as the defect began in another form. At the full cutoff and with opposite finite differences, 12 hops' r²SCAN prefactors moved by 0.08 of a decade (root mean square; 20%), but the harmonic approximation itself wasn't tested. Converged again in cells eight times as large, in r²SCAN at the lower cutoff, 61 barriers moved by 0.10 eV (root mean square; 12% of their mean), and most where the defect rearranges the film widely. Nine more had saddles whose filled level lay over r²SCAN's conduction edge or within 0.3 eV of it, and at least four of those ionised. Even with their electrons kept at the defect, the nine fell by 25% on average (17% in HSE06 at those structures), and two by over 75%. At the same structures, 31 r²SCAN barriers differed in VASP by 0.05 eV (root mean square; 6%). Against the RPA at the same structures, 36 barriers of defects with H were on average 12% lower in r²SCAN, and 7 to 8% in HSE06 and DD-PBE0, while HISS's scattered by 12%. For 24 of bare vacancies, the root mean square difference was 5% in HSE06 and DD-PBE0, 10% in r²SCAN and 14% in HISS. ", "lab_check": "We found no measurement of single hops in a film, or of H⁻'s, so only H⁺'s long-range diffusion was tested. For H⁺ in crystalline In₂O₃, HSE06's diffusivity at 450 °C was 6 times the measured one, within our bar of 30 times, but its activation energy was 44% (0.21 eV) too high, which misses our bar of 25%. In amorphous InGaZnO₄, HSE06's diffusivity (a geometric mean of eight cells) was off from four measured ones by a factor of 12 (from the logarithms' root mean square), within the bar of 30, being about 12 times too low at 100 °C and 19 times too high at 400. Its activation energy was 54% (0.44 eV) over the slope through those four, which misses the bar of 25%, and the other methods' were 46 to 68% over. The search was widened after the first comparison, in which HSE06 had a factor of 14 and 61%. The four are from one study, by way of a later paper's figure, of films rich in H whose ratio we took to be 1:1:1, and don't lie on one line: deuterium's slope up to 200 °C is 0.89 eV, and H's from 300 °C is 1.29. In crystalline ZnO, where we set no bar as measured slopes disagree, HSE06's diffusivity at 300 °C was about 85 times two measured ones, which traps may lower. Models of films' anneals and transistors' drift that were built on like calculations have missed their tests against measurements.", "cell": {"atoms": "In12 Ga36 Zn24 O96", "side_Å": 12.78, "film's_density_g/cm³": 5.48}, "site": "cell 3, site 72, an O that was chosen at random, apart from its cell's others", "charges": [{"charge": "+1", "start": {"hydrogen_is": "a hydroxyl", "hydrogen": [{"nearest_O_Å": 0.971, "next_O_Å": 2.12, "between_those_O_Å": 2.68, "nearest_O's_metals": "Zn at 2.08 Å (5 O), In at 2.27 Å (6 O), In at 2.32 Å (6 O)", "Bader_charge_e": 0.57}]}, "search": "18 relaxations at neighbouring places, 33 NEBs and 39 saddles, after pooling with another search in this cell", "hops": [{"hop": "the proton moves to another O", "saddles_on_the_way": 2, "at_the_highest": "H turns on its O", "H_moves_Å": [2.87], "film's_change": {"furthest_move": "Ga by 0.64 Å", "move_over_0.5_Å": "1 Ga and 2 O", "bonds_broken": "1 Ga–O"}, "saddle": {"its_unstable_mode_moves_most": "H", "hydrogen": [{"nearest_O_Å": 0.967, "next_O_Å": 2.34, "between_those_O_Å": 2.82, "nearest_O's_metals": "Ga at 1.90 Å (4 O), In at 2.20 Å (6 O)", "Bader_charge_e": 0.55}], "atoms_within_3.5_Å_of_the_moving_H_xyz": "H 0.00 0.00 0.00; O -0.06 -0.86 -0.45; Ga -1.95 1.05 0.42; O 2.01 0.13 1.19; Ga -0.93 -2.07 0.71; In 2.13 -0.92 -0.66; O -1.19 1.84 -1.04; O -2.27 -0.72 0.86; Zn 1.29 1.87 1.68; O -1.11 1.79 1.94; O 1.43 -1.35 -2.69; O 1.02 3.19 0.22; O 0.13 -2.75 2.06; O 1.62 -3.07 -0.42", "imaginary_wavenumber_cm⁻¹": 288}, "end": {"hydrogen_is": "a hydroxyl", "hydrogen": [{"nearest_O_Å": 0.98, "next_O_Å": 1.88, "between_those_O_Å": 2.86, "nearest_O's_metals": "Ga at 1.91 Å (4 O), In at 2.21 Å (6 O)", "Bader_charge_e": 0.6}]}, "end_over_the_start_eV": {"r²SCAN": 0.59, "HSE06": 0.6, "DD-PBE0": 0.59, "HISS": 0.55, "HSE06, relaxed": 0.59}, "barrier_eV": {"r²SCAN": 0.79, "HSE06": 0.81, "DD-PBE0": 0.8, "HISS": 0.77, "HSE06, relaxed": 0.82}, "barrier's_range_across_methods": {"eV": 0.05, "percent_of_their_mean": 6}, "zero-point_change_eV": 0.01, "rates": {"100 °C": {"prefactor_THz": 1.9, "log10_of_the_rate_per_second": {"r²SCAN": 1.6, "HSE06": 1.4, "DD-PBE0": 1.5, "HISS": 1.9, "HSE06, relaxed": 1.3}, "range_in_decades": 0.7, "H's_rate_over_D's": 1.3}, "250 °C": {"prefactor_THz": 2.1, "log10_of_the_rate_per_second": {"r²SCAN": 4.7, "HSE06": 4.5, "DD-PBE0": 4.7, "HISS": 4.9, "HSE06, relaxed": 4.5}, "range_in_decades": 0.5, "H's_rate_over_D's": 1.2}, "400 °C": {"prefactor_THz": 2.2, "log10_of_the_rate_per_second": {"r²SCAN": 6.4, "HSE06": 6.3, "DD-PBE0": 6.4, "HISS": 6.6, "HSE06, relaxed": 6.2}, "range_in_decades": 0.4, "H's_rate_over_D's": 1.2}}}, {"hop": "the proton moves to another O", "saddles_on_the_way": 3, "H_moves_Å": [3.35], "film's_change": {"furthest_move": "O by 0.61 Å", "move_over_0.5_Å": "3 O and 1 Zn", "bonds_broken": "4 Zn–O", "bonds_made": "2 Ga–O"}, "saddle": {"its_unstable_mode_moves_most": "H", "hydrogen": [{"nearest_O_Å": 1.207, "next_O_Å": 1.31, "between_those_O_Å": 2.44, "nearest_O's_metals": "Ga at 1.86 Å (5 O), In at 2.24 Å (6 O), In at 2.45 Å (6 O)", "Bader_charge_e": 0.59}], "atoms_within_3.5_Å_of_the_moving_H_xyz": "H 0.00 0.00 0.00; O 0.40 -0.33 -1.09; O -0.77 -0.18 1.05; In -1.29 -1.66 -0.45; Zn 2.15 1.26 0.22; O 0.71 -2.40 0.57; O 1.00 2.27 -0.86; O 1.88 0.36 1.87; Ga 0.79 0.89 -2.44; In 0.58 -1.29 2.46; Zn -1.92 1.24 1.77; In 2.27 -1.90 -1.18; Ga -0.32 3.23 0.10; O 0.21 2.69 1.88; O -2.05 2.60 0.34; O 3.29 -0.01 -0.76", "imaginary_wavenumber_cm⁻¹": 1226}, "end": {"hydrogen_is": "a hydroxyl", "hydrogen": [{"nearest_O_Å": 0.972, "next_O_Å": 2.21, "between_those_O_Å": 2.65, "nearest_O's_metals": "Ga at 1.89 Å (5 O), In at 2.27 Å (6 O), In at 2.53 Å (6 O)", "Bader_charge_e": 0.58}]}, "end_over_the_start_eV": {"r²SCAN": 0.54, "HSE06": 0.57, "DD-PBE0": 0.58, "HISS": 0.6, "HSE06, relaxed": 0.56}, "barrier_eV": {"r²SCAN": 0.95, "HSE06": 0.96, "DD-PBE0": 0.99, "HISS": 1.04, "HSE06, relaxed": 0.97}, "barrier's_range_across_methods": {"eV": 0.09, "percent_of_their_mean": 9}, "zero-point_change_eV": -0.1, "other_saddles_that_slow_it": [{"over_r²SCAN's_highest_eV": {"r²SCAN": -0.16, "HSE06": -0.29, "DD-PBE0": -0.35, "HISS": -0.49}, "imaginary_wavenumber_cm⁻¹": 336, "zero-point_change_eV": 0.04, "prefactor_THz": {"100 °C": 0.97, "250 °C": 1.3, "400 °C": 1.4}}], "rates": {"100 °C": {"prefactor_THz": 450.0, "log10_of_the_rate_per_second": {"r²SCAN": 1.3, "HSE06": 1.6, "DD-PBE0": 1.3, "HISS": 0.7, "HSE06, relaxed": 1.6}, "range_in_decades": 1.0, "H's_rate_over_D's": 2.6}, "250 °C": {"prefactor_THz": 100.0, "log10_of_the_rate_per_second": {"r²SCAN": 4.4, "HSE06": 4.7, "DD-PBE0": 4.5, "HISS": 4.0, "HSE06, relaxed": 4.6}, "range_in_decades": 0.7, "H's_rate_over_D's": 2.0}, "400 °C": {"prefactor_THz": 49.0, "log10_of_the_rate_per_second": {"r²SCAN": 6.1, "HSE06": 6.4, "DD-PBE0": 6.3, "HISS": 5.9, "HSE06, relaxed": 6.4}, "range_in_decades": 0.5, "H's_rate_over_D's": 1.7}}, "notes": ["Its rates, and H's over D's (in r²SCAN), count the other saddle given too, while the barrier and the prefactor beside them are those of r²SCAN's highest alone. A height over it is from single points at both saddles, as the search left them, with spin tested only at a narrow gap. Relaxed HSE06 takes HSE06's."]}, {"hop": "the proton moves to another O", "saddles_on_the_way": 1, "H_moves_Å": [1.12], "film's_change": {"furthest_move": "O by 0.79 Å", "move_over_0.5_Å": "2 O", "bonds_broken": "1 Ga–O and 1 Zn–O", "bonds_made": "1 Ga–O"}, "saddle": {"its_unstable_mode_moves_most": "H", "hydrogen": [{"nearest_O_Å": 1.229, "next_O_Å": 1.24, "between_those_O_Å": 2.41, "nearest_O's_metals": "Ga at 1.89 Å (5 O), Zn at 2.02 Å (4 O), Zn at 2.12 Å (5 O)", "Bader_charge_e": 0.6}], "atoms_within_3.5_Å_of_the_moving_H_xyz": "H 0.00 0.00 0.00; O -1.03 0.64 0.18; O 1.20 -0.15 -0.27; Zn 0.73 1.83 0.13; O -0.87 -1.07 -2.12; Ga -2.09 0.39 -1.37; Zn -1.73 0.45 2.06; In 1.30 -1.11 -2.20; O 0.59 1.77 2.07; Ga -1.56 -2.39 -0.96; O -0.53 -2.97 0.49; O -0.50 -0.66 3.08; Ga 1.24 0.18 2.97; In 2.98 -1.01 0.75; Zn 0.08 -2.38 2.22; O -3.01 -1.18 -0.85; O 0.37 3.10 -1.34", "imaginary_wavenumber_cm⁻¹": 1065}, "end": {"hydrogen_is": "a hydroxyl", "hydrogen": [{"nearest_O_Å": 0.99, "next_O_Å": 1.82, "between_those_O_Å": 2.68, "nearest_O's_metals": "Ga at 1.93 Å (5 O), Zn at 2.07 Å (4 O), Zn at 2.26 Å (5 O)", "Bader_charge_e": 0.6}]}, "end_over_the_start_eV": {"r²SCAN": 0.87, "HSE06": 0.94, "DD-PBE0": 0.98, "HISS": 1.06, "HSE06, relaxed": 0.94}, "barrier_eV": {"r²SCAN": 1.09, "HSE06": 1.18, "DD-PBE0": 1.23, "HISS": 1.36, "HSE06, relaxed": 1.18}, "barrier's_range_across_methods": {"eV": 0.27, "percent_of_their_mean": 22}, "zero-point_change_eV": -0.15, "rates": {"100 °C": {"prefactor_THz": 2300.0, "log10_of_the_rate_per_second": {"r²SCAN": 0.7, "HSE06": -0.6, "DD-PBE0": -1.3, "HISS": -2.9, "HSE06, relaxed": -0.6}, "range_in_decades": 3.6, "H's_rate_over_D's": 4.2}, "250 °C": {"prefactor_THz": 600.0, "log10_of_the_rate_per_second": {"r²SCAN": 4.3, "HSE06": 3.4, "DD-PBE0": 2.9, "HISS": 1.7, "HSE06, relaxed": 3.4}, "range_in_decades": 2.6, "H's_rate_over_D's": 2.9}, "400 °C": {"prefactor_THz": 300.0, "log10_of_the_rate_per_second": {"r²SCAN": 6.3, "HSE06": 5.6, "DD-PBE0": 5.2, "HISS": 4.3, "HSE06, relaxed": 5.6}, "range_in_decades": 2.0, "H's_rate_over_D's": 2.4}}}, {"hop": "the proton moves to another O", "saddles_on_the_way": 3, "at_the_highest": "H turns on its O", "H_moves_Å": [3.41], "film's_change": {"furthest_move": "Zn by 1.55 Å", "move_over_0.5_Å": "2 Zn, 7 O and 1 Ga", "bonds_broken": "1 In–O, 2 Ga–O and 5 Zn–O", "bonds_made": "1 In–O, 4 Ga–O and 2 Zn–O"}, "saddle": {"its_unstable_mode_moves_most": "H", "hydrogen": [{"nearest_O_Å": 0.978, "next_O_Å": 2.04, "between_those_O_Å": 2.7, "nearest_O's_metals": "Zn at 1.94 Å (5 O), In at 2.08 Å (6 O)", "Bader_charge_e": 0.57}], "atoms_within_3.5_Å_of_the_moving_H_xyz": "H 0.00 0.00 0.00; O 0.55 -0.07 0.81; Zn -1.15 -0.65 1.55; O -1.67 -1.13 -0.30; O 0.30 1.84 -1.24; In 2.01 0.97 -0.25; Ga -0.70 -2.74 -0.32; O 1.14 -2.62 -0.56; O -1.54 1.19 2.26; O 2.12 -0.17 -2.10; Ga 0.05 2.21 2.10; O -0.23 -1.50 -2.71; In 0.21 0.80 -3.00; Ga -2.66 -0.57 -1.79; Ga 1.52 -1.90 -2.22; O 1.78 2.37 1.45", "imaginary_wavenumber_cm⁻¹": 156}, "end": {"hydrogen_is": "a hydroxyl", "hydrogen": [{"nearest_O_Å": 0.986, "next_O_Å": 1.66, "between_those_O_Å": 2.63, "nearest_O's_metals": "Zn at 1.93 Å (4 O), In at 2.09 Å (6 O)", "Bader_charge_e": 0.6}]}, "end_over_the_start_eV": {"r²SCAN": 0.27, "HSE06": 0.21, "DD-PBE0": 0.2, "HISS": 0.15, "HSE06, relaxed": 0.19}, "barrier_eV": {"r²SCAN": 1.19, "HSE06": 1.17, "DD-PBE0": 1.16, "HISS": 1.17, "HSE06, relaxed": 1.16}, "barrier's_range_across_methods": {"eV": 0.03, "percent_of_their_mean": 2}, "zero-point_change_eV": -0.01, "other_saddles_that_slow_it": [{"over_r²SCAN's_highest_eV": {"r²SCAN": -0.12, "HSE06": -0.09, "DD-PBE0": -0.07, "HISS": -0.02}, "imaginary_wavenumber_cm⁻¹": 605, "zero-point_change_eV": -0.11, "prefactor_THz": {"100 °C": 720.0, "250 °C": 320.0, "400 °C": 200.0}}], "rates": {"100 °C": {"prefactor_THz": 210.0, "log10_of_the_rate_per_second": {"r²SCAN": -1.7, "HSE06": -1.4, "DD-PBE0": -1.4, "HISS": -1.6, "HSE06, relaxed": -1.3}, "range_in_decades": 0.4, "H's_rate_over_D's": 1.1}, "250 °C": {"prefactor_THz": 230.0, "log10_of_the_rate_per_second": {"r²SCAN": 2.9, "HSE06": 3.1, "DD-PBE0": 3.1, "HISS": 2.9, "HSE06, relaxed": 3.2}, "range_in_decades": 0.3, "H's_rate_over_D's": 1.1}, "400 °C": {"prefactor_THz": 240.0, "log10_of_the_rate_per_second": {"r²SCAN": 5.4, "HSE06": 5.5, "DD-PBE0": 5.5, "HISS": 5.3, "HSE06, relaxed": 5.6}, "range_in_decades": 0.3, "H's_rate_over_D's": 1.2}}, "notes": ["Its rates, and H's over D's (in r²SCAN), count the other saddle given too, while the barrier and the prefactor beside them are those of r²SCAN's highest alone. A height over it is from single points at both saddles, as the search left them, with spin tested only at a narrow gap. Relaxed HSE06 takes HSE06's."]}]}, {"charge": "−1", "start": {"hydrogen_is": "H on metal", "hydrogen": [{"nearest_O_Å": 2.677, "its_metals": "Zn at 1.87 Å (3 O), In at 1.95 Å (5 O)", "Bader_charge_e": -0.5}]}, "search": "40 relaxations at neighbouring places, 21 NEBs and 29 saddles", "ionising": "It can give electrons to the conduction band, as it becomes a hydroxyl. In r²SCAN the lowest such way found has its top 1.69 eV over the start. That is only an upper bound, and has no rate, since the band lies well over its true edge at this k-point.", "hops": [{"hop": "H moves among the metals", "saddles_on_the_way": 1, "H_moves_Å": [5.52], "film's_change": {"furthest_move": "O by 1.96 Å", "move_over_0.5_Å": "8 O, 1 Ga and 1 Zn", "bonds_broken": "3 Ga–O and 2 Zn–O", "bonds_made": "3 In–O, 1 Ga–O and 2 Zn–O"}, "saddle": {"its_unstable_mode_moves_most": "H", "hydrogen": [{"nearest_O_Å": 2.421, "its_metals": "In at 1.76 Å (6 O), Zn at 2.06 Å (4 O)", "Bader_charge_e": -0.39}], "atoms_within_3.5_Å_of_the_moving_H_xyz": "H 0.00 0.00 0.00; In 1.33 1.15 0.14; Zn -1.24 -0.28 1.61; O 0.37 0.47 2.34; O -2.21 -1.06 0.13; O 0.69 -2.40 -0.31; O 1.58 0.03 -2.06; O 0.07 2.41 -1.21; Ga 0.97 -1.69 -1.99; Ga -1.16 -2.59 -0.13; O -0.89 -1.58 -2.32; In -0.20 1.12 -2.77; Ga -3.01 -0.39 -1.40; Ga -0.30 2.28 2.45; O 1.38 2.71 1.69; O -2.08 1.42 2.43; O -2.30 1.00 -2.43", "imaginary_wavenumber_cm⁻¹": 42}, "end": {"hydrogen_is": "H on metal", "hydrogen": [{"nearest_O_Å": 2.475, "its_metals": "Zn at 1.64 Å (3 O), Zn at 1.69 Å (4 O)", "Bader_charge_e": -0.42}]}, "end_over_the_start_eV": {"r²SCAN": -0.02, "HSE06": 0.0, "DD-PBE0": -0.04, "HISS": -0.13, "HSE06, relaxed": 0.01}, "barrier_eV": {"r²SCAN": 0.94, "HSE06": 0.9, "DD-PBE0": 0.87, "HISS": 0.81, "HSE06, relaxed": 0.89}, "barrier's_range_across_methods": {"eV": 0.13, "percent_of_their_mean": 15}, "zero-point_change_eV": 0.04, "rates": {"100 °C": {"prefactor_THz": 22.0, "log10_of_the_rate_per_second": {"r²SCAN": 0.6, "HSE06": 1.2, "DD-PBE0": 1.7, "HISS": 2.4, "HSE06, relaxed": 1.3}, "range_in_decades": 1.8, "H's_rate_over_D's": 0.9}, "250 °C": {"prefactor_THz": 33.0, "log10_of_the_rate_per_second": {"r²SCAN": 4.4, "HSE06": 4.8, "DD-PBE0": 5.2, "HISS": 5.7, "HSE06, relaxed": 4.9}, "range_in_decades": 1.3, "H's_rate_over_D's": 0.9}, "400 °C": {"prefactor_THz": 39.0, "log10_of_the_rate_per_second": {"r²SCAN": 6.5, "HSE06": 6.9, "DD-PBE0": 7.1, "HISS": 7.5, "HSE06, relaxed": 6.9}, "range_in_decades": 1.0, "H's_rate_over_D's": 1.0}}}, {"hop": "from H on metal to a hydroxyl", "saddles_on_the_way": 1, "H_moves_Å": [3.1], "film's_change": {"furthest_move": "Ga by 0.77 Å", "move_over_0.5_Å": "1 Ga, 2 Zn and 2 O", "bonds_broken": "1 In–O, 2 Ga–O and 1 Zn–O", "bonds_made": "2 In–O, 1 Ga–O and 3 Zn–O"}, "saddle": {"its_unstable_mode_moves_most": "O", "hydrogen": [{"nearest_O_Å": 1.541, "its_metals": "In at 1.86 Å (4 O), In at 2.40 Å (5 O)", "Bader_charge_e": -0.09}], "moving_O's_metals": "Zn at 1.89 Å (5 O), In at 2.04 Å (5 O)", "atoms_within_3.5_Å_of_the_moving_O_xyz": "O 0.00 0.00 0.00; H 0.19 -1.00 1.16; Zn -0.97 1.08 1.21; In -0.07 -1.70 -1.12; O 0.94 2.18 1.40; Zn 2.73 0.30 -0.53; O 1.80 -0.87 -1.97; Ga 0.74 2.75 -0.44; O -1.16 2.76 -0.17; O -2.18 -1.92 -0.79; O 2.77 -0.17 1.36; In 1.52 -2.03 1.94; O 2.22 2.00 -1.17; O 1.61 -2.83 -0.31; O -2.96 0.59 1.30; O -1.07 0.84 3.15", "imaginary_wavenumber_cm⁻¹": 936}, "end": {"hydrogen_is": "a hydroxyl", "hydrogen": [{"nearest_O_Å": 0.97, "next_O_Å": 2.08, "between_those_O_Å": 3.02, "nearest_O's_metals": "Zn at 1.96 Å (5 O), In at 2.11 Å (5 O)", "Bader_charge_e": 0.57}], "trapped_electrons": {"of_the_highest_filled_level": "In with 4 O has 32% (and gains 0.90 e)"}}, "end_over_the_start_eV": {"r²SCAN": 0.31, "HSE06": 0.19, "DD-PBE0": 0.2, "HISS": 0.28, "HSE06, relaxed": 0.18}, "barrier_eV": {"r²SCAN": 1.43, "HSE06": 1.42, "DD-PBE0": 1.43, "HISS": 1.48, "HSE06, relaxed": 1.43}, "barrier's_range_across_methods": {"eV": 0.06, "percent_of_their_mean": 4}, "zero-point_change_eV": -0.02, "rates": {"100 °C": {"prefactor_THz": 120.0, "log10_of_the_rate_per_second": {"HSE06": -5.2, "DD-PBE0": -5.3, "HISS": -6.0, "HSE06, relaxed": -5.2}, "range_in_decades": 0.8, "H's_rate_over_D's": 2.1}, "250 °C": {"prefactor_THz": 93.0, "log10_of_the_rate_per_second": {"HSE06": 0.2, "DD-PBE0": 0.2, "HISS": -0.3, "HSE06, relaxed": 0.2}, "range_in_decades": 0.6, "H's_rate_over_D's": 1.7}, "400 °C": {"prefactor_THz": 84.0, "log10_of_the_rate_per_second": {"HSE06": 3.3, "DD-PBE0": 3.2, "HISS": 2.8, "HSE06, relaxed": 3.2}, "range_in_decades": 0.4, "H's_rate_over_D's": 1.5}}, "notes": ["At the saddle, in r²SCAN, the highest filled level lies over the conduction edge or within 0.3 eV of it, so in a larger cell the band may take its electrons.", "At the end, in r²SCAN, the highest filled level lies over the conduction edge or within 0.3 eV of it, so in a larger cell the band may take its electrons."]}]}], "note_on_the_runs": "A run of rough relaxations has up to four, with the time of all and the steps of the longest.", "run_times": ["rough r²SCAN relaxations of a search, in our DFT code, 16 runs (169 atoms): 127 to 635 s each on 8 vCPUs (AMD EPYC, Intel Xeon).", "rough r²SCAN bands, with their saddles and descents, in our DFT code, 54 runs (169 atoms): 68 to 2,316 s each on 8 vCPUs (AMD EPYC, Intel Xeon).", "a rough r²SCAN saddle and its descents, in our DFT code (169 atoms): 339 s on 4 vCPUs (AMD EPYC).", "r²SCAN saddle search and single point, in our DFT code, 7 runs (169 atoms): 288 to 542 s each on 8 vCPUs (AMD EPYC, AMD EPYC 9755, Intel Xeon).", "single points in HSE06, DD-PBE0, HISS, with the search for lower states, in our DFT code, 2 runs (169 atoms): 38 to 42 s each on one H100.", "HSE06 saddle search and single point, in our DFT code (169 atoms): 25 s on one H100.", "r²SCAN relaxation and single point, in our DFT code, 6 runs (169 atoms): 232 to 305 s each on 8 vCPUs (AMD EPYC, AMD EPYC 9755).", "HSE06 relaxation and single point, in our DFT code (169 atoms): 24 s on one H100.", "the whole cell's rough r²SCAN force constants, by finite differences, in our DFT code, 7 runs (169 atoms): 169 to 210 s each on one H200.", "the whole cell's rough r²SCAN force constants, by finite differences, in our DFT code, 3 runs (169 atoms): 174 to 190 s each on one H100.", "single points in HSE06, DD-PBE0, HISS, with the search for lower states, in our DFT code, 10 runs (169 atoms): 39 to 66 s each on one H200.", "HSE06 saddle search and single point, in our DFT code, 5 runs (169 atoms): 31 to 64 s each on one H200.", "HSE06 relaxation and single point, in our DFT code, 5 runs (169 atoms): 21 to 33 s each on one H200.", "single points in r²SCAN, HSE06, DD-PBE0, HISS, with the search for lower states, in our DFT code, 4 runs (169 atoms): 42 to 60 s each on one H100."]}